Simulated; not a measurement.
{"formula": "Rb3TlV2Cl9", "space_group": "C2/m", "property": "refractive index and optical absorption", "method": {"name": "r²SCAN+U+rVV10 by independent particles, moved to HSE06's gap, without excitons, local fields, phonons or spin–orbit coupling", "program": "dft", "known_error": "We have no test on magnets, and in our tests on 54 other crystals with direct gaps over 1.2 eV, it missed the refractive index measured below the gap by 3% on average."}, "notes": ["HSE06 can hold up moments and open a false gap in a compound that is really a metal, as many with one d electron or a mixed valence are.", "The onsets share the error of HSE06's gap. In our tests on 44 magnetic insulators of 3d metals, HSE06 missed the measured gap, mostly an edge of absorption, by 0.7 eV on average, and was usually too wide.", "The remaining notes are on the crystal's structure and ground state.", "In our tests on five chlorides and bromides, the gap in r²SCAN with a U was up to 1.5 eV too narrow.", "r²SCAN+U+rVV10 can choose the wrong magnetic order, or give one to a crystal that really has none.", "With a U, an order of the d orbitals can distort a crystal far more than it really does."], "caution": "Some of these results are doubtful; see the notes after them.", "values": {"refractive_index_at_long_wavelengths": 2.37, "electronic_permittivity": 6.22, "refractive_index_at_589_nm": 1.85, "refractive_index_at_589_nm_by_polarisation": {"at 35° from a": 1.78, "along b": 1.87, "at 35° from c": 1.89}, "birefringence_at_long_wavelengths": 1.658, "birefringence_at_589_nm": 0.108, "abbe_number": null, "onset_of_direct_absorption_at_1_per_μm_eV": 0.61, "onset_above_band_gap_eV": 0.02, "onset_of_direct_absorption_at_10_per_μm_eV": 0.62, "direct_absorption_at_589_nm_per_μm": 0.17, "efficiency_of_an_ideal_solar_cell_0.5_μm_thick_by_direct_absorption_percent": 4.0}, "structure": {"cell": {"a": 12.161, "b": 7.108, "c": 9.95, "beta": 90.42}, "sites": [["Rb", "2a", 0, 0, 0], ["Rb", "4i", 0.3315, 0, 0.2793], ["Tl", "2c", 0, 0, 0.5], ["V", "4i", 0.3353, 0, 0.8525], ["Cl", "2b", 0, 0.5, 0], ["Cl", "4e", 0.25, 0.25, 0], ["Cl", "4i", 0.1728, 0, 0.7216], ["Cl", "8j", 0.0853, 0.259, 0.281]], "relaxed_in": "r²SCAN+U+rVV10 (U = 1 eV on V)", "starting_structure": "a calculated one from the Alexandria database"}, "ground_state": {"method": "r²SCAN+U+rVV10", "program": "dft", "energy_above_hull_meV_per_atom": 65, "magnetic_order": "antiferromagnetic"}, "notes_on_the_results": {"notes": ["Every transition is moved up by 0.41 eV, which makes the least direct gap 0.61 eV, as in HSE06. That is also its band gap, to within 0.02 eV.", "The transition across r²SCAN+U+rVV10's least direct gap is weak: its Kane energy 2|p|²/m is 0.04 eV, as a mean over polarisations. No transition at that point up to 3.0 eV higher has a mean Kane energy of 1 eV. But absorption is strong just above that gap, so the transition across the least direct gap doesn't describe the edge.", "Some polarisation reaches 1 per μm at 0.61 eV, but from 1.25 to 2.15 eV none does, and only at 2.69 eV do they all. The first polarisation lies at 38° from a and the last at 7° from c, 59° apart. In between, the strongest absorption falls back to 0.00 per μm, at 0.84 eV.", "Up to 8 eV, the mean ε₂, smoothed by 0.1 eV, has 5 peaks, of which the lowest in energy and the most prominent are 11 at 0.6 eV, 0.45 at 2.7 eV, 2.1 at 4.7 eV and 2.9 at 6.7 eV.", "Light of 589 nm lies above the direct gap, so the index there is the real part of a complex one, which we haven't tested and which can change fast with the wavelength. The mean index rises by 0.1171 from 656 to 486 nm, for an Abbe number of 7.2, which doesn't count, since the crystal absorbs at or near those wavelengths.", "The mean indices, the absorption, its onsets and the efficiency are from n and k averaged over the three principal polarisations, whose permittivities are the eigenvalues of the complex tensor. The electronic permittivity is the mean of those eigenvalues in the static limit, and so needn't be the mean index squared. At 589 nm the three polarisations have indices of 1.78, 1.87 and 1.89, and coefficients 4πk/λ of 0.46, 0.02 and 0.02 per μm. The onsets that are given for single polarisations are for linear ones, which needn't be these. Where the polarisations differ much, a real film or powder can be far from their mean, depending on its grains' size and orientation.", "Sunlight (AM1.5G) offers 62.6 mA/cm² above the band gap of 0.59 eV, of which a film 500 nm thick on a mirror, with no reflection at its front, absorbs 15.2. With only the radiative loss of a perfect absorber with that gap, a film's efficiency would be 4.0%. That is as uncertain as the absorption near the edge.", "At photon energies where a polarisation has a negative ε₁ and an ε₂ under 0.05, it reflects light and hardly absorbs it, so its k counts as zero in the absorption, the onsets and the efficiency. That holds for a uniform film, and for these smeared lines, which have no far tails. Lines with tails could absorb much of that light, and so could a film of very fine grains, unless all three ε₁ are negative. Counting that k would raise the efficiency from 4.0 to 8.9%. Part of the solar current comes from photon energies at which a polarisation has a negative ε₁, and a flat face would reflect over 90% of its light. Leaving those k out would lower the efficiency from 4.0 to 3.0%.", "The shift exceeds the gap that it corrects, so the strength of the absorption near the edge is uncertain. Where that absorption is strong, the index is uncertain too, even at long wavelengths. In a magnet one shift for all transitions is crude, and those within an ion's own shell, which colour many such crystals, are missing. If p, d or f levels of Tl form a band edge, spin–orbit coupling mixes them, which can brighten a weak or forbidden transition, though not one that parity forbids, and can shrink the spread between polarisations.", "The remaining notes are on the crystal's structure and ground state.", "The crystal's relaxation began in space group P-3m1 with 15 atoms in the primitive cell, and didn't keep that symmetry."]}, "run_times": {"this_property": ["HSE06 single point with band energies, 3 runs (30 atoms, 10 k-points, spin-polarised): from 1.7 min (bands at 5 k-points) to 3.1 min (bands at 8 k-points) on 32 vCPUs (Intel Xeon), summing to 7.5 min.", "PBEsol+U single point, 2 runs (30 atoms, 4 k-points, spin-polarised): 23 to 51 s each on 4 vCPUs (Intel Xeon).", "PBEsol+U search for the lowest filling of the orbitals (30 atoms, 4 k-points, spin-polarised, light settings): 9.1 min on 4 vCPUs (Intel Xeon).", "r²SCAN+U+rVV10 single point with independent-particle optics (30 atoms, 144 k-points, 301 bands, k·p interpolation between the k-points, spin-polarised): 6.5 min on 16 vCPUs (Intel Xeon).", "r²SCAN+U+rVV10 single point with independent-particle optics (30 atoms, 144 k-points, 1 k-point for the optics, 59 empty bands, spin-polarised): 4.4 min on 16 vCPUs (Intel Xeon).", "Together these used 7.6 vCPU-hours."]}}